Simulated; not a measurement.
{"formula": "AcCoGeH", "space_group": "P4/nmm", "property": "orbital make-up of the electronic states", "method": {"name": "r²SCAN, with Löwdin's projections of the states", "program": "our DFT code", "known_error": "In our tests on 61 crystals, our DFT code and VASP agreed within 0.05 eV on a centre and 1 point on a share nine times in ten, but another choice of orbitals often changes a share by 10 to 60% of itself, and typically moves a centre by 0.1 eV, or by 0.3 for an early metal's d and 0.7 for a metal's p."}, "notes": ["Our DFT code projects the states on free atoms' orbitals, made orthogonal by Löwdin's method, and our own script averages over energy, so counts and shares are approximate.", "A shell's centre is the mean energy of the middle 80% of its filled states, over all its element's atoms, and its marks are the means around their 10% and 90% points. Its count includes its share of the bonds, so a formally empty shell has one too.", "Energies are from the Fermi level, and states are counted down to −12 eV, or −17 for Ac 6d, Ge 4s and Ge 4p. A shell may have gaps between its marks, so its centre is a mean and needn't be a level. Weight in a distant band can pull a mark far out, and the centre too.", "Densities of states are of both spins, and are converged to about 5%, except beside narrow peaks and in dips. Those at the Fermi level are averaged over about 0.1 eV, so beside a steep edge they take in its tail.", "The rest of the states lies in shells that aren't named, such as most elements' outer s, or in no orbital, as between the atoms. Most metals' empty p shells aren't projected on, so their neighbours' counts and shares take in part of that weight.", "The d shell of Ac is wide enough to take in part of the neighbours' states, so its weight in the filled states and at the Fermi level can be too high.", "The f shell of Ac is empty in the free atom, so its count is mixed in from other states, and its weight in the filled states and at the Fermi level depends much on the projection.", "The values leave out spin–orbit coupling.", "The remaining notes are on the crystal's structure and ground state.", "r²SCAN can give a metal moments that are too large, or that the real one lacks, and can choose the wrong order.", "r²SCAN puts the magnetic metals Cr, Fe and Co too low in energy beside many of their compounds, so this crystal's energy above the hull may be too high."], "caution": "The crystal's structure or ground state is in some doubt; see the notes after the results.", "values": {"filled_shells": {"Ac 6d": {"electrons_per_atom": 2.1, "centre_eV": -3.29, "lower_mark_eV": -8.2, "upper_mark_eV": -0.5}, "Ac 5f": {"electrons_per_atom": 0.4, "centre_eV": -3.01, "lower_mark_eV": -7.6, "upper_mark_eV": -0.5}, "Co 3d": {"electrons_per_atom": 7.9, "centre_eV": -1.93, "lower_mark_eV": -3.5, "upper_mark_eV": -0.6}, "Ge 4s": {"electrons_per_atom": 1.4, "centre_eV": -8.94, "lower_mark_eV": -10.0, "upper_mark_eV": -6.1}, "Ge 4p": {"electrons_per_atom": 3.0, "centre_eV": -2.94, "lower_mark_eV": -5.9, "upper_mark_eV": -1.1}, "H 1s": {"electrons_per_atom": 1.1, "centre_eV": -4.19, "lower_mark_eV": -5.2, "upper_mark_eV": -2.7}}, "states_at_the_fermi_level_per_eV_per_atom": 0.4, "mean_states_per_eV_per_atom_in_ranges_from_the_fermi_level": {"−1.5 to 0 eV": 0.76, "−0.3 to 0 eV": 0.51, "0 to 0.3 eV": 0.43, "0 to 1.5 eV": 0.44}, "shares_at_the_fermi_level_percent": {"Co 3d": 41, "Ac 6d": 32, "Ge 4p": 15, "Ac 5f": 5, "H 1s": 1, "Ge 4s": 1, "the rest": 5}, "states_at_the_fermi_level_per_eV_per_atom_of_its_element": {"Ac 6d": 0.51, "Ac 5f": 0.088, "Co 3d": 0.66, "Ge 4s": 0.012, "Ge 4p": 0.24, "H 1s": 0.017}}, "structure": {"origin_choice": 2, "cell": {"a": 4.19, "c": 8.239}, "sites": [["Ac", "2c", 0.25, 0.25, 0.3157], ["Co", "2a", 0.75, 0.25, 0], ["Ge", "2c", 0.25, 0.25, 0.8628], ["H", "2b", 0.75, 0.25, 0.5]], "relaxed_in": "r²SCAN", "starting_structure": "a calculated one from the Alexandria database"}, "ground_state": {"method": "r²SCAN", "program": "our DFT code", "energy_above_hull_meV_per_atom": 34, "magnetic_order": "antiferromagnetic"}, "notes_on_the_results": {"notes": ["Within 1.5 eV of the Fermi level the density of states, per eV and atom and averaged over about 0.1 eV, is highest (1.15) at −1.45 eV. It stays above half of that from −1.83 to −0.73 eV, which reaches beyond those 1.5 eV. Within 1.5 eV of the Fermi level it is lowest (0.32) at the upper end of that range.", "The remaining notes are on the crystal's structure and ground state.", "In its magnetic order, a distortion strains the crystal by up to 1.0%, which is averaged out in the structure that is given."]}, "run_times": {"this_property": ["Our DFT code, r²SCAN single point with density of states (32 atoms, 6×6×6 k-mesh, 12×12×12 k-mesh for the density of states, spin-polarised): 5.3 min on 16 vCPUs (AMD EPYC)."]}}